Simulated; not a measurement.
{"series": "Ions by the loss of O from Sn(O)Meₙ, in the gas", "what_changes": "the number of Me ligands, n", "about": "These values are gathered from the members' own records, and the series may have further members that aren't given here. A pair of members is compared in the methods that have both. The methods disagree on it if two put it in opposite orders, each by more than any stated margin, and it's otherwise too close to tell if one is within that margin. Signs are counted likewise. A percentage is null where the mean size is within the margin. Agreement between methods doesn't show that they're right.", "quantities": [{"quantity": "the threshold at 0 K of dissociative attachment, with the electron on what is lost, in eV", "methods_and_checks": ["A threshold is the least energy that an electron has to bring for the parts at rest, with no barrier or resonance calculated, and a negative one means that the step gives out energy. Single points in PySCF, in a triple-zeta basis with diffuse functions (quadruple zeta for CCSD(T)), on ωB97X-D3(BJ) structures, with a shared spin–orbit shift and, unless the value is vertical, zero-point energy. A member may never have been made. Each ion has the lowest form that any start reached. Other isomers weren't searched for, and may lie lower. Thresholds of attachment aren't checked against measurements."], "members": [{"member": "e⁻ + SnO → Sn + O⁻", "note": "One determinant may give only part of the spin–orbit lowering of the free Sn, so thresholds that produce it may be too high.", "ωB97M-V": 3.77, "PBE0-D3(BJ)": 3.77, "r²SCAN-D4": 3.95, "B2GP-PLYP-D3(BJ)": 4.14, "CCSD(T)": 4.09}, {"member": "e⁻ + Sn(O)Me → SnMe + O⁻", "ωB97M-V": 2.14, "PBE0-D3(BJ)": 2.28, "r²SCAN-D4": 2.46, "B2GP-PLYP-D3(BJ)": 2.11, "CCSD(T)": 2.26}, {"member": "e⁻ + Sn(O)Me2 → SnMe2 + O⁻", "ωB97M-V": 2.08, "PBE0-D3(BJ)": 2.18, "r²SCAN-D4": 2.31, "B2GP-PLYP-D3(BJ)": 2.29, "CCSD(T)": 2.33}], "agreement": {"margin": 0.05, "all methods": {"on_each_member's_sign": {"agree": 3, "disagree": 0}, "on_each_pair's_order": {"agree": 2, "disagree": 1}}, "PBE0-D3(BJ) against ωB97M-V": {"on_each_member's_sign": {"agree": 3, "disagree": 0}, "on_each_pair's_order": {"agree": 3, "disagree": 0}, "mean_difference": 0.08, "mean_absolute_difference_as_percent_of_the_mean_size": 3.0, "mean_absolute_difference_in_changes_between_members_as_percent_of_their_mean_size": 8.3}, "r²SCAN-D4 against ωB97M-V": {"on_each_member's_sign": {"agree": 3, "disagree": 0}, "on_each_pair's_order": {"agree": 3, "disagree": 0}, "mean_difference": 0.243, "mean_absolute_difference_as_percent_of_the_mean_size": 9.1, "mean_absolute_difference_in_changes_between_members_as_percent_of_their_mean_size": 8.3}, "B2GP-PLYP-D3(BJ) against ωB97M-V": {"on_each_member's_sign": {"agree": 3, "disagree": 0}, "on_each_pair's_order": {"agree": 2, "disagree": 1}, "mean_difference": 0.183, "mean_absolute_difference_as_percent_of_the_mean_size": 7.6, "mean_absolute_difference_in_changes_between_members_as_percent_of_their_mean_size": 23.7}, "CCSD(T) against ωB97M-V": {"on_each_member's_sign": {"agree": 3, "disagree": 0}, "on_each_pair's_order": {"agree": 2, "disagree": 1}, "mean_difference": 0.23, "mean_absolute_difference_as_percent_of_the_mean_size": 8.6, "mean_absolute_difference_in_changes_between_members_as_percent_of_their_mean_size": 11.8}}}, {"quantity": "the threshold at 0 K of dissociative ionisation, in eV", "methods_and_checks": ["A threshold is the least energy that an electron has to bring for the parts at rest, with no barrier or resonance calculated, and a negative one means that the step gives out energy. Single points in PySCF, in a triple-zeta basis with diffuse functions (quadruple zeta for CCSD(T)), on ωB97X-D3(BJ) structures, with a shared spin–orbit shift and, unless the value is vertical, zero-point energy. A member may never have been made. Each ion has the lowest form that any start reached. Other isomers weren't searched for, and may lie lower. The check that follows covers only the members that are marked as within it. On 16 measured thresholds of dissociative ionisation (of halomethanes, three hydrides and three carbonyls), ωB97M-V is off by a mean of 0.25 eV (2.1%), which passes the limit of 3% that was set beforehand, as do its trends."], "members": [{"member": "e⁻ + SnO → Sn⁺ + O + 2 e⁻", "ωB97M-V": 12.28, "PBE0-D3(BJ)": 12.29, "r²SCAN-D4": 12.69, "B2GP-PLYP-D3(BJ)": 12.57, "CCSD(T)": 12.61}, {"member": "e⁻ + Sn(O)Me → SnMe⁺ + O + 2 e⁻", "ωB97M-V": 10.33, "PBE0-D3(BJ)": 10.42, "r²SCAN-D4": 10.82, "B2GP-PLYP-D3(BJ)": 10.21, "CCSD(T)": 10.43}, {"member": "e⁻ + Sn(O)Me2 → SnMe2⁺ + O + 2 e⁻", "ωB97M-V": 11.21, "PBE0-D3(BJ)": 11.11, "r²SCAN-D4": 11.35, "B2GP-PLYP-D3(BJ)": 11.33, "CCSD(T)": 11.49}], "agreement": {"margin": 0.05, "all methods": {"on_each_member's_sign": {"agree": 3, "disagree": 0}, "on_each_pair's_order": {"agree": 3, "disagree": 0}}, "PBE0-D3(BJ) against ωB97M-V": {"on_each_member's_sign": {"agree": 3, "disagree": 0}, "on_each_pair's_order": {"agree": 3, "disagree": 0}, "mean_difference": 0.0, "mean_absolute_difference_as_percent_of_the_mean_size": 0.6, "mean_absolute_difference_in_changes_between_members_as_percent_of_their_mean_size": 9.7}, "r²SCAN-D4 against ωB97M-V": {"on_each_member's_sign": {"agree": 3, "disagree": 0}, "on_each_pair's_order": {"agree": 3, "disagree": 0}, "mean_difference": 0.347, "mean_absolute_difference_as_percent_of_the_mean_size": 3.1, "mean_absolute_difference_in_changes_between_members_as_percent_of_their_mean_size": 17.9}, "B2GP-PLYP-D3(BJ) against ωB97M-V": {"on_each_member's_sign": {"agree": 3, "disagree": 0}, "on_each_pair's_order": {"agree": 3, "disagree": 0}, "mean_difference": 0.0967, "mean_absolute_difference_as_percent_of_the_mean_size": 1.6, "mean_absolute_difference_in_changes_between_members_as_percent_of_their_mean_size": 21.0}, "CCSD(T) against ωB97M-V": {"on_each_member's_sign": {"agree": 3, "disagree": 0}, "on_each_pair's_order": {"agree": 3, "disagree": 0}, "mean_difference": 0.237, "mean_absolute_difference_as_percent_of_the_mean_size": 2.1, "mean_absolute_difference_in_changes_between_members_as_percent_of_their_mean_size": 11.8}}}, {"quantity": "the threshold at 0 K of dissociative attachment, with the electron on what remains, in eV", "methods_and_checks": ["A threshold is the least energy that an electron has to bring for the parts at rest, with no barrier or resonance calculated, and a negative one means that the step gives out energy. Single points in PySCF, in a triple-zeta basis with diffuse functions (quadruple zeta for CCSD(T)), on ωB97X-D3(BJ) structures, with a shared spin–orbit shift and, unless the value is vertical, zero-point energy. A member may never have been made. Each ion has the lowest form that any start reached. Other isomers weren't searched for, and may lie lower. Thresholds of attachment aren't checked against measurements."], "members": [{"member": "e⁻ + SnO → Sn⁻ + O", "ωB97M-V": 4.13, "PBE0-D3(BJ)": 3.89, "r²SCAN-D4": 4.08, "B2GP-PLYP-D3(BJ)": 4.39, "CCSD(T)": 4.24}, {"member": "e⁻ + Sn(O)Me → SnMe⁻ + O", "ωB97M-V": 2.79, "PBE0-D3(BJ)": 2.71, "r²SCAN-D4": 2.91, "B2GP-PLYP-D3(BJ)": 2.65, "CCSD(T)": 2.73}, {"member": "e⁻ + Sn(O)Me2 → SnMe2⁻ + O", "ωB97M-V": 2.84, "PBE0-D3(BJ)": 2.76, "r²SCAN-D4": 2.91, "B2GP-PLYP-D3(BJ)": 2.96, "CCSD(T)": 2.96}], "agreement": {"margin": 0.05, "all methods": {"on_each_member's_sign": {"agree": 3, "disagree": 0}, "on_each_pair's_order": {"agree": 2, "disagree": 0, "too_close_to_tell": 1}}, "PBE0-D3(BJ) against ωB97M-V": {"on_each_member's_sign": {"agree": 3, "disagree": 0}, "on_each_pair's_order": {"agree": 2, "disagree": 0, "too_close_to_tell": 1}, "mean_difference": -0.133, "mean_absolute_difference_as_percent_of_the_mean_size": 4.1, "mean_absolute_difference_in_changes_between_members_as_percent_of_their_mean_size": 11.9}, "r²SCAN-D4 against ωB97M-V": {"on_each_member's_sign": {"agree": 3, "disagree": 0}, "on_each_pair's_order": {"agree": 2, "disagree": 0, "too_close_to_tell": 1}, "mean_difference": 0.0467, "mean_absolute_difference_as_percent_of_the_mean_size": 2.5, "mean_absolute_difference_in_changes_between_members_as_percent_of_their_mean_size": 12.7}, "B2GP-PLYP-D3(BJ) against ωB97M-V": {"on_each_member's_sign": {"agree": 3, "disagree": 0}, "on_each_pair's_order": {"agree": 2, "disagree": 0, "too_close_to_tell": 1}, "mean_difference": 0.08, "mean_absolute_difference_as_percent_of_the_mean_size": 5.3, "mean_absolute_difference_in_changes_between_members_as_percent_of_their_mean_size": 29.9}, "CCSD(T) against ωB97M-V": {"on_each_member's_sign": {"agree": 3, "disagree": 0}, "on_each_pair's_order": {"agree": 2, "disagree": 0, "too_close_to_tell": 1}, "mean_difference": 0.0567, "mean_absolute_difference_as_percent_of_the_mean_size": 3.0, "mean_absolute_difference_in_changes_between_members_as_percent_of_their_mean_size": 13.4}}}]}